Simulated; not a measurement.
{"formula": "Ti9Ta4Al11", "space_group": "Cmmm", "property": "plasma frequency and Fermi velocity", "method": {"name": "r²SCAN", "program": "The DFT code and BoltzTraP2 26.3.1", "known_error": "In our tests on 28 metals, its plasma frequencies missed the measured ones by 13% in the median and were mostly too high, most of all in the magnets Fe and FeSn, at 1.7 and 2.6 times the measured."}, "notes": ["BoltzTraP2 interpolated the bands from 4389 irreducible k-points. The sums over the Fermi surface are at 300 K, without spin–orbit coupling. The plasma frequency is Drude's, unscreened. All electrons are taken to have one mean free path λ, which isn't calculated. Correlations that make electrons heavier are left out.", "These are the figures of the magnetic order that is given, and can change much with that order.", "The remaining notes are on the crystal's structure and ground state.", "r²SCAN can give a metal moments that are too large, or that the real one lacks, and can choose the wrong order."], "caution": "The crystal's structure or ground state is in some doubt; see the notes after the results.", "structure": {"cell": {"a": 16.898, "b": 16.743, "c": 2.79}, "sites": [["Ti", "2a", 0, 0, 0], ["Ti", "8p", 0.1193, 0.4151, 0], ["Ti", "8p", 0.1239, 0.2477, 0], ["Ta", "8p", 0.1365, 0.0846, 0], ["Al", "2c", 0.5, 0, 0.5], ["Al", "4h", 0.2588, 0, 0.5], ["Al", "4j", 0, 0.1516, 0.5], ["Al", "4j", 0, 0.3287, 0.5], ["Al", "8q", 0.2449, 0.3322, 0.5]], "relaxed_in": "r²SCAN", "starting_structure": "a calculated one from the Alexandria database"}, "values": {"plasma_frequency_eV": 2.83, "rms_fermi_velocity_1e5_m_per_s": 3.09, "resistivity_times_mean_free_path_1e-16_ohm_m2": 20.8, "lowest_plasma_frequency_eV": 2.51, "highest_plasma_frequency_eV": 3.32, "resistivity_times_mean_free_path_along_best_axis_1e-16_ohm_m2": 15.5, "resistivity_times_mean_free_path_along_worst_axis_1e-16_ohm_m2": 26.2, "spin_polarisation_of_current_percent": 6}, "ground_state": {"method": "r²SCAN", "program": "dft", "energy_above_hull_meV_per_atom": 69, "magnetic_order": "ferromagnetic", "kind_of_order_is_decided_in_this_method": false}, "notes_on_the_results": {"notes": ["The plasma frequency is 3.32 eV along c, 2.59 along b and 2.51 along a, with a root mean square of 2.83.", "The resistivity times λ is 15.5 × 10⁻¹⁶ Ω m² along c, 24.0 along a and 26.2 along b, with a harmonic mean of 20.8.", "The mean plasma frequency is 2.06 eV for the majority spin and 1.94 eV for the minority spin, which add in squares. In these sums the two spins have 0.29 and 0.24 states per eV and atom, with root-mean-square velocities of 3.04 and 3.16 × 10⁵ m/s. With one relaxation time, the current's spin polarisation is 6%, in favour of the majority spin.", "The remaining notes are on the crystal's structure and ground state.", "The magnetic order is undecided, since the lowest states are too close to rank with confidence."]}, "run_times": {"this_property": ["r²SCAN single point with band energies, 24 runs (24 atoms, 312 k-points, spin-polarised): from 41 s (bands at 42 k-points) to 3.5 min (bands at 439 k-points) on 16 vCPUs, summing to 54 min.", "BoltzTraP2, band interpolation and Boltzmann transport, 5 runs (24 atoms): from 4 s (25 bands, 42 irreducible k-points) to 19 s (25 bands, 1,647 irreducible k-points) on 4 vCPUs (Intel Xeon), summing to 44 s.", "BoltzTraP2, band interpolation and Boltzmann transport (24 atoms, 25 bands, 4,389 irreducible k-points): 69 s on 32 vCPUs (AMD EPYC).", "Together these used 15 vCPU-hours."]}}